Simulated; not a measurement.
{"formula": "CsTl2Zn2Cl7", "space_group": "R32", "property": "relaxed structure and formation energy", "method": {"name": "r²SCAN+rVV10", "program": "our DFT code"}, "notes": ["The values with spin–orbit coupling rest on a further run, with no atom moved. All the others leave it out. In our tests on six compounds, our DFT code and VASP differed by 0.01 eV per atom on average in the coupling's effect on the formation energy.", "The hull is built from a list of measured and predicted phases of these elements, in the same method. Most of those were relaxed by a learned potential and then loosely by DFT, which in a few left the potential's cell as it was.", "Without spin–orbit coupling, which lowers free atoms of Tl, Pb, Bi and Po, the cohesive energy is too high.", "A label such as Cl1 counts that element's sites, in the structure's order.", "The formation energy is relative to bcc Cs, hcp Tl, hcp Zn and Cl₂ molecules.", "Our list of phases has no other structure of this formula, so none was compared.", "Without spin–orbit coupling, the gap in r²SCAN+rVV10 of a halide of Tl or Pb is typically about 10% too narrow.", "With spin–orbit coupling a gap in r²SCAN+rVV10 is usually too narrow, so it needn't be nearer the real one than the gap without."], "structure": {"cell": {"a": 6.581, "c": 32.316}, "sites": [["Cs", "3a", 0, 0, 0], ["Tl", "6c", 0, 0, 0.1907], ["Zn", "6c", 0, 0, 0.4269], ["Cl", "3b", 0, 0, 0.5], ["Cl", "18f", -0.005, 0.3436, 0.079]], "relaxed_in": "r²SCAN+rVV10", "before_relaxation": {"source": "a calculated one from the Alexandria database", "space_group": "R32", "cell": {"a": 7.117, "c": 31.941}, "sites": [["Cs", "3a", 0, 0, 0], ["Tl", "6c", 0, 0, 0.2017], ["Zn", "6c", 0, 0, 0.4251], ["Cl", "3b", 0, 0, 0.5], ["Cl", "18f", 0.0114, 0.3765, 0.0733]]}}, "values": {"formation_energy_eV_per_atom": -1.474, "energy_above_hull_meV_per_atom": 83, "cohesive_energy_eV_per_atom": 2.98, "band_gap_eV": 4.16, "gap_is_direct": false, "least_direct_gap_eV": 4.31, "density_g_per_cm3": 3.78, "volume_Å3_per_atom": 33.67, "magnetic_order": "none", "formation_energy_with_spin_orbit_eV_per_atom": -1.445, "band_gap_with_spin_orbit_eV": 3.95, "least_direct_gap_with_spin_orbit_eV": 4.04, "dimensions_of_bonding": 3, "is_polar": false, "nearest_neighbours_Å": {"Zn–Cl": 2.23, "Tl–Cl": 2.96, "Cs–Cl": 3.42}, "neighbours": {"Cs": "6 Cl at 3.42 Å [distorted CsCl₆ trigonal prism]", "Tl": "3 Cl at 2.96 Å [distorted TlCl₃ trigonal pyramid]", "Zn": "4 Cl (3 at 2.23 and 1 at 2.36 Å) [ZnCl₄ tetrahedron, angles 102 to 116°]", "Cl1": "2 Zn at 2.36 Å (180° apart)", "Cl2": "1 Zn at 2.23 Å, 1 Tl at 2.96 Å (Zn–Cl–Tl 104°) and 1 Cs at 3.42 Å"}, "lowest_mixture_of_other_formulas": [{"formula": "Tl2ZnCl4", "space_group": "P2_1/m", "share_of_atoms": 0.583, "formation_energy_eV_per_atom": -1.335, "structure_is_by_analogy": true}, {"formula": "CsZnCl3", "space_group": "Pnma", "share_of_atoms": 0.417, "formation_energy_eV_per_atom": -1.867, "structure_is_from": "our own calculations"}], "energy_above_that_mixture_meV_per_atom": 83}, "notes_on_the_results": {"notes": ["DFT reaches this structure both by itself and after a learned potential has taken the relaxation's first steps. No distortion of lower symmetry was looked for, except any that an order of spins or orbitals brings, so the crystal may be unstable against one.", "Through its 3 Cl, Tl shares corners with 3 Zn. Through its 4 Cl, Zn shares corners with 3 Tl and 1 Zn (Zn–Cl–Zn 180°). That count leaves out Cs.", "No moments survive from a start with parallel spins.", "The band gap is indirect, from Γ to a point near k = (0.33, 0.33, 0.25). The least direct gap lies at a point near k = (0.33, 0.34, 0.2). Here k is in the reciprocal axes of the conventional cell."], "on_the_method": {"known_error": "On compounds with a large volume per atom in our tests, it missed measured formation enthalpies by 0.06 eV per atom and volumes by 1.7% on average. Its competing phases and elements may have used any of our builds. Put on one zero, their energies agreed within 0.13 meV per atom in nine of ten, but about one magnetic run in fifty ended in another state."}}, "run_times": {"relaxation_and_ground_state": ["The learned potential PET-MAD, first guess at the structure, which DFT may not use (12 atoms): 17 s on 4 vCPUs (AMD EPYC).", "Our DFT code, r²SCAN+rVV10 single point, 3 runs (12 atoms, 25 k-points): from 14 s to 27 s (spin-polarised) on 4 vCPUs (Intel Xeon), summing to 60 s.", "Our DFT code, r²SCAN+rVV10 relaxation, 3 runs (12 atoms): from 15 s (25 k-points, 2 steps) to 35 s (25 k-points, 8 steps) on 4 vCPUs (Intel Xeon), summing to 77 s.", "Our DFT code, r²SCAN+rVV10 relaxation (12 atoms, 108 k-points, 2 steps): 13 s on 16 vCPUs (Intel Xeon).", "Our DFT code, r²SCAN+rVV10 single point with band energies, 2 runs (12 atoms, 36 k-points, bands at 40 k-points): 6 to 15 s each on 16 vCPUs.", "Our DFT code, r²SCAN+rVV10 single point with band energies (12 atoms, 36 k-points, bands at 23 k-points): 43 s on 4 vCPUs (Intel Xeon).", "Our DFT code, r²SCAN+rVV10+SOC single point with band energies, 2 runs (12 atoms, 25 k-points): 14 s (bands at 11 k-points) and 20 s (with a search for the band edges over many further k-points) on 16 vCPUs (Intel Xeon).", "Together these used 31 vCPU-minutes."]}}